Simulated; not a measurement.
{"formula": "Tl2TbHoSe4", "space_group": "P2/m", "property": "effective masses", "method": {"name": "r²SCAN+rVV10 without spin–orbit coupling or phonons, as the bare bands' conductivity masses, averaged over each edge's carriers at 300 K", "program": "Our DFT code and BoltzTraP2 26.3.1", "known_error": "We have no test with 4f electrons in the core, and in our tests against HSE06 with spin–orbit coupling, r²SCAN's mean masses were 8% off for the electrons of 12 semiconductors and 13% off for the holes of nine, which were mostly too light."}, "notes": ["A carrier's mass is the harmonic mean over directions.", "The distance to the next band is the least at one k-point, among the states within 0.1 eV of the edge.", "Spin–orbit coupling on its heavy atoms can change the masses markedly.", "Real 4f levels, which are left out, can lie within the gap, and then take the place of a band edge.", "Coordinates of k are in the reciprocal axes of the conventional cell.", "The remaining notes are on the crystal's structure and ground state.", "Tb and Ho are calculated as trivalent, with their 4f electrons held in the core, so those moments and levels are left out. Their PAW files are pslibrary's, regenerated with an added f projector that was set by agreement with VASP.", "The gap in r²SCAN+rVV10 is typically 20 to 30% too narrow, by our tests.", "The ground state's values with spin–orbit coupling are our DFT code's without it, plus the changes that VASP finds in r²SCAN, since our DFT code can't add it with our PAW files that hold 4f electrons in the core."], "values": {"electron_mass_mₑ": 0.85, "electron_masses_by_direction_mₑ": {"along b": 0.61, "at 3° from a": 0.64, "at 3° from the normal to the ab plane": 3.1}, "electron_density_of_states_mass_mₑ": 2.9, "effective_density_of_conduction_states_at_300_K_per_cm3": 1.3e+20, "conduction_bottom_at": "zone-boundary point k = (0.5, 0.5, −0.5)", "distance_to_the_next_conduction_band_eV": 0.01, "hole_mass_mₑ": 0.28, "hole_masses_by_direction_mₑ": {"normal to the ab plane": 0.16, "along b": 0.44, "along a": 0.44}, "hole_density_of_states_mass_mₑ": 0.3, "effective_density_of_valence_states_at_300_K_per_cm3": 4.2e+18, "valence_top_at": "zone-boundary point k = (0, 0, 0.5)", "distance_to_the_next_valence_band_eV": 0.99}, "structure": {"cell": {"a": 7.15, "b": 4.128, "c": 8.055, "beta": 107.21}, "sites": [["Tl", "1a", 0, 0, 0], ["Tl", "1e", 0.5, 0.5, 0], ["Tb", "1f", 0, 0.5, 0.5], ["Ho", "1g", 0.5, 0, 0.5], ["Se", "2m", 0.2376, 0, 0.7063], ["Se", "2n", 0.267, 0.5, 0.2947]], "relaxed_in": "r²SCAN+rVV10", "starting_structure": "a calculated one from the Alexandria database"}, "ground_state": {"method": "r²SCAN+rVV10", "program": "our DFT code", "energy_above_hull_meV_per_atom": 0, "magnetic_order_without_4f_moments": "none"}, "run_times": {"this_property": ["Our DFT code, r²SCAN+rVV10 single point with band energies, 5 runs (8 atoms, 48 k-points): from 8 s (bands at 72 k-points) to 15 s (bands at 320 k-points) on 16 vCPUs (Intel Xeon), summing to 59 s.", "Our DFT code, r²SCAN+rVV10 single point with band energies (8 atoms, 48 k-points, bands at 52 k-points): 16 s on 4 vCPUs (Intel Xeon).", "BoltzTraP2, band interpolation and Boltzmann transport (8 atoms, 5 bands, 626 irreducible k-points): 24 s on 4 vCPUs (AMD EPYC).", "Together these used 18 vCPU-minutes."]}}